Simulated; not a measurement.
{"formula": "Sm2TiO5", "space_group": "Pnma", "property": "phonon spectrum", "method": {"name": "harmonic phonons by finite displacements in r²SCAN", "program": "Our DFT code for the forces and phonopy 4.13 for the interpolation, with our own scripts for the force constants and sums", "known_error": "In our tests of r²SCAN on insulators without moments, the highest optical frequency at Γ, without any longitudinal shift, was typically 1.3% from the measured one (91 crystals) and the entropy at 298 K 1.2% (62), with nine in ten within about 6 and 4%, but one soft polar mode was 30% too low."}, "notes": ["The force constants are from frozen waves at 8 distinct wavevectors, on a superlattice that is at least 7 Å across.", "The LO–TO splitting is from Born charges and ε∞ found by perturbation theory in our DFT code with r²SCAN.", "The optical frequencies at Γ are without the shift of the longitudinal modes.", "On a superlattice under 10 Å across the displacements may be off by 5% or more, since it has few of the long waves on which they rest.", "The sums over the modes are given whether or not the crystal survives to each temperature, and leave out anharmonicity and thermal expansion.", "The sums also lack the part of the 4f electrons that are held in the core.", "An instability between the calculated wavevectors could be missed, as could a weak one to a uniform strain.", "The Debye temperature is that of a Debye spectrum with the same mean frequency, and can lie far from the usual one, which rests on the sound waves.", "The dispersion's lines are in the reciprocal axes of the conventional cell, and run from Γ up to the wave that doubles the primitive cell. A point with * is interpolated, which is least sure for the lowest branches, and can make a real mode imaginary. At ζ = 0 the longitudinal modes have their shift for that direction. On a superlattice under 10 Å across, a low mode with * can be off by half or more, as one was in our test of HfVGe. Only the lowest and the highest modes are listed, and … stands for the rest.", "Wavevectors q are in the reciprocal axes of the conventional cell.", "Our tests of these vibrations against measurement had no crystal with a partly filled 4f shell in the core.", "The remaining notes are on the crystal's structure and ground state.", "Sm is calculated as trivalent, with its 4f electrons held in the core, so their moment and levels are left out. Its PAW file is pslibrary's, regenerated with an added f projector that was set by agreement with VASP.", "Sm's empty 4f level may really lie below the conduction band, and narrow the gap.", "The gap in r²SCAN is usually too narrow, unless a real 4f level lies inside it."], "caution": "The crystal's structure or ground state is in some doubt; see the notes after the results.", "values": {"has_imaginary_modes": false, "highest_frequency_cm-1": 874, "optical_frequencies_at_gamma_cm-1": [71, 73, 79, 85, 86, 87, 90, 100, 104, 107, 109, 110, 113, 114, 116, 130, 139, 146, 154, 156, 160, 165, 166, 166, 168, 190, 193, 196, 212, 222, 231, 233, 235, 243, 246, 257, 260, 269, 271, 273, 283, 289, 289, 302, 314, 315, 315, 320, 322, 330, 332, 335, 342, 351, 353, 357, 375, 375, 381, 386, 395, 398, 428, 431, 447, 452, 455, 457, 458, 458, 459, 468, 484, 501, 503, 503, 534, 555, 556, 568, 568, 575, 575, 611, 659, 661, 686, 698, 706, 792, 815, 831, 852], "highest_longitudinal_frequency_at_gamma_cm-1": 874, "frequencies_at_zone_boundary_cm-1": {"q = (0, 0, 1/2)": [43, 43, 51, 51, 72, 72, 86, 86, 94, 94, 100, 100, 105, 105, 112, 112, 118, 118, 133, 133, 155, 155, 155, 155, 165, 165, 167, 167, 186, 186, 211, 211, 225, 225, 234, 234, 243, 243, 266, 266, 272, 272, 273, 273, 296, 296, 307, 307, 319, 319, 324, 324, 334, 334, 341, 341, 354, 354, 368, 368, 380, 380, 394, 394, 414, 414, 444, 444, 446, 446, 448, 448, 463, 463, 490, 490, 503, 503, 522, 522, 571, 571, 572, 572, 592, 592, 658, 658, 687, 687, 716, 716, 800, 800, 849, 849], "q = (1/2, 0, 0)": [46, 46, 52, 52, 74, 74, 82, 82, 90, 90, 92, 92, 98, 98, 117, 117, 119, 119, 135, 135, 157, 157, 160, 160, 163, 163, 166, 166, 188, 188, 203, 203, 230, 230, 238, 238, 253, 253, 261, 261, 272, 272, 276, 276, 297, 297, 313, 313, 314, 314, 326, 326, 332, 332, 339, 339, 355, 355, 361, 361, 379, 379, 390, 390, 430, 430, 441, 441, 454, 454, 459, 459, 462, 462, 486, 486, 501, 501, 519, 519, 555, 555, 568, 568, 575, 575, 658, 658, 671, 671, 699, 699, 815, 815, 866, 866], "q = (1/2, 0, 1/2)": [49, 49, 64, 64, 66, 66, 78, 78, 93, 93, 105, 105, 111, 111, 114, 114, 116, 116, 128, 128, 154, 154, 161, 161, 162, 162, 162, 162, 189, 189, 204, 204, 230, 230, 232, 232, 255, 255, 258, 258, 272, 272, 282, 282, 299, 299, 299, 299, 316, 316, 321, 321, 331, 331, 339, 339, 353, 353, 368, 368, 379, 379, 406, 406, 425, 425, 441, 441, 445, 445, 446, 446, 466, 466, 486, 486, 498, 498, 522, 522, 572, 572, 572, 572, 595, 595, 646, 646, 678, 678, 694, 694, 815, 815, 861, 861], "q = (0, 1/2, 0)": [92, 92, 99, 99, 104, 104, 114, 114, 118, 118, 119, 119, 122, 122, 130, 130, 152, 152, 165, 165, 170, 170, 180, 180, 199, 199, 202, 202, 239, 239, 239, 239, 245, 245, 262, 262, 270, 270, 278, 278, 300, 300, 310, 310, 311, 311, 317, 317, 322, 322, 339, 339, 350, 350, 355, 355, 365, 365, 367, 367, 382, 382, 399, 399, 416, 416, 419, 419, 436, 436, 439, 439, 475, 475, 483, 483, 529, 529, 533, 533, 543, 543, 556, 556, 616, 616, 617, 617, 703, 703, 715, 715, 787, 787, 791, 791], "q = (0, 1/2, 1/2)": [92, 92, 104, 104, 108, 108, 110, 110, 118, 118, 120, 120, 124, 124, 133, 133, 153, 153, 159, 159, 173, 173, 179, 179, 198, 198, 200, 200, 239, 239, 244, 244, 244, 244, 262, 262, 269, 269, 280, 280, 302, 302, 306, 306, 310, 310, 318, 318, 323, 323, 326, 326, 354, 354, 355, 355, 361, 361, 376, 376, 379, 379, 400, 400, 418, 418, 422, 422, 441, 441, 445, 445, 480, 480, 489, 489, 496, 496, 503, 503, 569, 569, 572, 572, 610, 610, 618, 618, 703, 703, 714, 714, 787, 787, 791, 791], "q = (1/2, 1/2, 1/2)": [98, 98, 98, 98, 111, 111, 111, 111, 117, 117, 117, 117, 128, 128, 128, 128, 155, 155, 155, 155, 181, 181, 181, 181, 194, 194, 194, 194, 238, 238, 238, 238, 259, 259, 259, 259, 273, 273, 273, 273, 307, 307, 307, 307, 312, 312, 312, 312, 327, 327, 327, 327, 351, 351, 351, 351, 367, 367, 367, 367, 391, 391, 391, 391, 421, 421, 421, 421, 443, 443, 443, 443, 485, 485, 485, 485, 500, 500, 500, 500, 570, 570, 570, 570, 614, 614, 614, 614, 709, 709, 709, 709, 789, 789, 789, 789], "q = (1/2, 1/2, 0)": [99, 99, 99, 99, 109, 109, 109, 109, 116, 116, 116, 116, 130, 130, 130, 130, 151, 151, 151, 151, 186, 186, 186, 186, 194, 194, 194, 194, 238, 238, 238, 238, 258, 258, 258, 258, 271, 271, 271, 271, 306, 306, 306, 306, 318, 318, 318, 318, 327, 327, 327, 327, 351, 351, 351, 351, 369, 369, 369, 369, 387, 387, 387, 387, 418, 418, 418, 418, 438, 438, 438, 438, 480, 480, 480, 480, 531, 531, 531, 531, 549, 549, 549, 549, 616, 616, 616, 616, 709, 709, 709, 709, 789, 789, 789, 789]}, "dispersion_cm-1": {"(ζ, 0, 0)": {"ζ = 0": [0, 0, 0, 71, 73, 79, 85, 86, 87, 90, 100, 104, 107, 109, 110, 113, 114, "…", 710, 792, 831, 852, 874], "ζ = 1/4*": [24, 27, 43, 67, 72, 73, 78, 86, 88, 90, 92, 101, 103, 110, 110, "…", 705, 800, 826, 858, 872], "ζ = 1/2": [46, 46, 52, 52, 74, 74, 82, 82, 90, 90, 92, 92, 98, 98, 117, 117, 119, 119, 135, 135, 157, 157, 160, 160, 163, 163, 166, 166, 188, 188, "…", 658, 658, 671, 671, 699, 699, 815, 815, 866, 866]}, "(0, ζ, 0)": {"ζ = 0": [0, 0, 0, 71, 73, 79, 85, 86, 87, 90, 100, 104, 107, 109, 110, 113, 114, "…", 706, 792, 815, 831, 852], "ζ = 1/4*": [68, 71, 83, 91, 91, 94, 97, 99, 100, 107, 114, 115, 119, 123, 126, "…", 710, 789, 795, 803, 812], "ζ = 1/2": [92, 92, 99, 99, 104, 104, 115, 115, 118, 118, 119, 119, 122, 122, 130, 130, 152, 152, 165, 165, 170, 170, 180, 180, 199, 199, 202, 202, 239, 239, "…", 617, 617, 703, 703, 715, 715, 787, 787, 791, 791]}, "(0, 0, ζ)": {"ζ = 0": [0, 0, 0, 71, 73, 79, 85, 86, 87, 90, 100, 104, 107, 109, 110, 113, 114, "…", 719, 792, 815, 831, 859], "ζ = 1/4*": [22, 27, 42, 63, 71, 72, 80, 89, 93, 95, 97, 102, 109, 110, 111, "…", 719, 794, 809, 839, 856], "ζ = 1/2": [43, 43, 51, 51, 72, 72, 86, 86, 94, 94, 100, 100, 105, 105, 112, 112, 118, 118, 133, 133, 155, 155, 155, 155, 165, 165, 167, 167, 186, 186, "…", 658, 658, 687, 687, 716, 716, 800, 800, 849, 849]}}, "density_of_states": {"bin_width_cm-1": 50, "percent_of_modes": [1, 7, 12, 10, 6, 9, 11, 10, 7, 5, 5, 5, 2, 2, 2, 2, 2, 0]}, "mean_frequency_cm-1": 342, "mean_frequency_by_element_cm-1": {"Sm": 140, "Ti": 362, "O": 419}, "debye_temperature_of_the_mean_frequency_K": 656, "widest_gap_cm-1": 68, "branch_groups": [{"branches": 92, "range_cm-1": [0, 719], "kinetic_energy_percent": {"O": 62, "Sm": 26, "Ti": 12}}, {"branches": 4, "range_cm-1": [787, 874], "kinetic_energy_percent": {"O": 83, "Ti": 17}}], "zero_point_energy_meV_per_atom": 63.6, "vibrational_free_energy_meV_per_atom": {"50 K": 63, "100 K": 62, "200 K": 52, "298 K": 35, "600 K": -54, "1000 K": -228}, "vibrational_entropy_J_per_K_mol_atoms": {"50 K": 1.3, "100 K": 5.0, "200 K": 13.2, "298 K": 20.3, "600 K": 35.4, "1000 K": 47.6}, "isochoric_heat_capacity_J_per_K_mol_atoms": {"50 K": 3.0, "100 K": 8.2, "200 K": 15.7, "298 K": 19.5, "600 K": 23.3, "1000 K": 24.3}, "isochoric_specific_heat_at_298_K_J_per_g_K": 0.363, "mean_on_site_force_constant_N_per_m": {"Sm": 216, "Ti": 475, "O": 192}, "rms_displacement_along_one_axis_at_298_K_Å": {"Sm": 0.065, "Ti": 0.062, "O": 0.08}, "rms_displacement_along_one_axis_at_0_K_Å": {"Sm": 0.031, "Ti": 0.037, "O": 0.056}, "rms_displacement_by_axis_at_298_K_Å": {"Sm": {"a": 0.068, "b": 0.06, "c": 0.067}, "Ti": {"a": 0.06, "b": 0.063, "c": 0.061}, "O": {"a": 0.082, "b": 0.073, "c": 0.085}}}, "structure": {"cell": {"a": 10.581, "b": 3.78, "c": 11.397}, "sites": [["Sm", "4c", 0.1096, 0.25, 0.2215], ["Sm", "4c", 0.1375, 0.25, 0.5557], ["Ti", "4c", 0.1789, 0.25, 0.8778], ["O", "4c", 0.0156, 0.25, 0.8434], ["O", "4c", 0.2232, 0.25, 0.0384], ["O", "4c", 0.2621, 0.25, 0.7298], ["O", "4c", 0.2646, 0.25, 0.3805], ["O", "4c", 0.4921, 0.25, 0.1044]], "relaxed_in": "r²SCAN", "starting_structure": "a calculated one from the Materials Project"}, "ground_state": {"method": "r²SCAN", "program": "our DFT code", "energy_above_hull_meV_per_atom": 0, "magnetic_order_without_4f_moments": "none"}, "notes_on_the_results": {"notes": ["The zone's boundary is listed only where a wave doubles the cell. The softest mode there has 71% of its kinetic energy on Sm, 18% on O and 11% on Ti, and moves the atoms mostly along a.", "The remaining notes are on the crystal's structure and ground state.", "Learned potentials relaxed some other structures of this formula and put them higher, and DFT didn't calculate them, so one may still be lower."]}, "run_times": {"this_property": ["Our DFT code, r²SCAN single point (32 atoms, 32 k-points): 32 s on 4 vCPUs (AMD EPYC).", "Our DFT code, r²SCAN single point, 128 runs: from 16 s (32 atoms, 32 k-points) to 56 s (64 atoms, 16 k-points) on 16 vCPUs, summing to 78 min.", "Our DFT code, r²SCAN DFPT permittivity and Born charges with their ground state (32 atoms, 20 k-points, 80-point k-mesh for the field's response in a reduced basis): 4.4 min on 16 vCPUs (AMD EPYC).", "phonopy, phonon spectrum and thermal properties from given force constants (32 atoms): 15 s on 4 vCPUs (Intel Xeon).", "phonopy, phonon density of states from given force constants (32 atoms): 3 s on 4 vCPUs (Intel Xeon).", "phonopy, phonon dispersion from given force constants (32 atoms): 3 s on 4 vCPUs (Intel Xeon).", "Together these used 22 vCPU-hours."]}}